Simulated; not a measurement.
{"formula": "SrLa2Cr2O7", "space_group": "I4/mmm", "property": "lattice thermal conductivity", "of": {"temperature_K": 300}, "method": {"name": "harmonic phonons by finite displacements in r²SCAN+U", "program": "Our DFT code for the forces and phonopy 4.13 for the interpolation, with our own scripts for the force constants and sums", "known_error": "In our tests of r²SCAN, 11 of 136 crystals with a measured structure had an imaginary mode, and in 7 crystals whose lowest mode was at 20i to 73i cm⁻¹, VASP's lay within 9 cm⁻¹ of it."}, "notes": ["Its magnetic state has less symmetry than its space group, as has any distortion that comes with it, which can split modes, and where it makes two kinds of one named point, the softer is listed.", "Wavevectors q are in the reciprocal axes of the conventional cell.", "The remaining notes are on the crystal's structure and ground state.", "In our tests on oxides, the gap in r²SCAN with a U missed measured ones by 0.5 eV on average, and was about as often too wide as too narrow.", "r²SCAN+U can choose the wrong magnetic order, or give one to a crystal that really has none."], "structure": {"cell": {"a": 3.894, "c": 20.166}, "sites": [["Sr", "2a", 0, 0, 0], ["La", "4e", 0, 0, 0.1798], ["Cr", "4e", 0, 0, 0.4041], ["O", "2b", 0, 0, 0.5], ["O", "4e", 0, 0, 0.2984], ["O", "8g", 0, 0.5, 0.1019]], "relaxed_in": "r²SCAN+U (U = 1 eV on Cr)", "starting_structure": "a guess, made by putting other elements into a known structure and scaling its cell"}, "values": {"conductivity_W_per_m_K": null}, "ground_state": {"method": "r²SCAN+U", "program": "our DFT code", "energy_above_hull_meV_per_atom": 18, "magnetic_order": "antiferromagnetic"}, "notes_on_the_results": {"notes": ["No conductivity was calculated, since the Boltzmann equation needs every phonon to be real.", "There are imaginary modes at 2 of the 5 wavevectors that were calculated. The lowest calculated mode is 36i cm⁻¹ at q = (1/2, 1/2, 0). It has 75% of its kinetic energy on O and 25% on La. O moves furthest. So the crystal would distort at 0 K, unless zero-point motion prevents it. Heat can make such a structure stable, which harmonic phonons can't show."]}, "run_times": {"this_property": ["Our DFT code, r²SCAN+U single point, 54 runs (spin-polarised): from 42 s (24 atoms, 96 k-points) to 1.9 min (48 atoms, 48 k-points) on 16 vCPUs (AMD EPYC), summing to 70 min.", "Our DFT code, PBEsol+U single point (24 atoms, 36 k-points, spin-polarised): 26 s on 4 vCPUs (AMD EPYC).", "Our DFT code, PBEsol+U single point (24 atoms, 189 k-points, spin-polarised): 13 s on 16 vCPUs (AMD EPYC).", "Our DFT code, PBEsol+U relaxation (24 atoms, 36 k-points, spin-polarised, 6 steps): 12 s on 16 vCPUs (AMD EPYC).", "Our DFT code, PBEsol+U single point with band energies, 2 runs (24 atoms, 189 k-points, spin-polarised): 13 s (bands at 9 k-points) and 25 s (bands at 44 k-points) on 16 vCPUs (AMD EPYC).", "Our DFT code, PBEsol+U DFPT permittivity and Born charges with their ground state (24 atoms, 75 k-points, further k-points of its own for the field's response, spin-polarised): 54 s on 16 vCPUs (AMD EPYC).", "phonopy, phonon spectrum and thermal properties from given force constants (12 atoms): 3 s on 4 vCPUs (AMD EPYC).", "phonopy, phonon density of states from given force constants (12 atoms): 2 s on 4 vCPUs (AMD EPYC).", "Together these used 19 vCPU-hours."]}}